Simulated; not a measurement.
{"title": "C₂H₅* → H* + C₂H₄(g), at two atoms of one trimer (As–C₂H₅ and bare As) on GaAs(111)B-2×2", "sort": "β-hydride elimination", "process": "epitaxy on GaAs from the vapour, or its doping, pretreatment or contamination", "equation": "C₂H₅* → H* + C₂H₄(g)", "surface": "GaAs(111)B-2×2: one As trimer and one rest atom in each 2×2 unit. It is clean but for the reacting site. The site is two atoms of one trimer (As and As), of which the first bears C₂H₅ and the second nothing. In the equation, * marks a group on the surface.", "series": [{"series": "β-hydride elimination, as the face changes (reaction: C₂H₅* → H* + C₂H₄(g); crystal: GaAs; cover of the other sites: none; other atom's group: nothing)", "what_changes": "the face", "here": "(111)B-2×2, at two atoms of one trimer (As–C₂H₅ and bare As)"}, {"series": "β-hydride elimination, as the reaction changes (crystal: GaAs; face: (111)B-2×2; cover of the other sites: none; site: two atoms of one trimer; other atom's group: nothing)", "what_changes": "the reaction", "here": "C₂H₅* → H* + C₂H₄(g), at two atoms of one trimer (As–C₂H₅ and bare As)"}, {"series": "β-hydride elimination, as the crystal changes (reaction: C₂H₅* → H* + C₂H₄(g); face: (111)B-2×2; cover of the other sites: none; other atom's group: nothing; at two atoms of one trimer (As–C₂H₅ and bare As))", "what_changes": "the crystal", "here": "GaAs"}], "method": {"slab": "The slab has 6 atomic layers, and was built at the bulk's r²SCAN+rVV10 lattice constants. Its lowest two layers are held, as is the underside's ending of H on three dangling bonds in four and AsH₃ on the fourth. The top's reconstruction and cover were chosen, and weren't tested against others. For this record DFT relaxed all but the 45 held atoms of the slab's 109 (Ga₃₆As₄₈C₂H₂₃), in a periodic cell of 13.83 by 13.83 Å at 60° (1.66 nm²) that is 30 Å high.", "dft": "Plane-wave PAW DFT in our DFT code, with a cutoff of 510 eV (around which the plane waves fade out), a 2×2 mesh of k-points shifted from Γ by 0.5 and 0.5 of a step, Gaussian smearing of 0.02 eV and a dipole correction. Each gas is one molecule in a box, at the same cutoff. Structures were converged on r²SCAN+rVV10's own forces, to 0.03 eV/Å unless a doubt says otherwise, by our optimiser, in which a learned potential only chooses the next point. Each energy is then a single point with a search for lower electronic states, magnetic ones included. The values in HSE06-D3(BJ), rev-vdW-DF2 and RPBE are such single points on r²SCAN+rVV10's structures, and not those methods' own minima or saddles. RPBE has no dispersion term, so can put a state that dispersion binds, as it does a large adsorbed molecule, far too high.", "search": "Paths were searched with the potential PET-MAD (PET-MAD-S 1.6, learned from r²SCAN without spin), with D3(BJ) added. From 3 choices of reacting atoms it relaxed 112 poses with the bonds half made, tried to climb from 16 of them to saddles, and drove the bonds from 10 other starts, and found 11 paths, repeats included. The choices were of these sorts: the group's β H atom goes to the As atom that bore the alkyl; the group's β H atom goes to a surface As atom that is bonded to its site. 2 of the lowest paths were then tried in DFT. The record gives one that runs downhill from the gas if there is one, and otherwise the lowest, preferring those without side reactions. Each saddle has a negative curvature in DFT, and was followed down on both sides. A lower path, or another reaction altogether, may exist.", "zero_point_terms": "They are harmonic, from the vibrations of 12 atoms at and around the reacting bonds, with all the others held. Each is for r²SCAN+rVV10's own states, and needn't suit a method whose value is between others.", "warnings": "The optimiser's points go through the program's interface for dynamics, which can warn of a trajectory's energy whenever the search jumps to an unrelated structure. A real change of electronic state at a given structure shows against its single point, and is then listed as a doubt."}, "known_errors": ["Too few measurements were found to check this sort of step. Against 2 barriers to ethylene's leaving from ethyl groups on Si(001), with and without Ge, with zero-point terms added and the lowest of our mechanisms for each, r²SCAN+rVV10 was off by 0.06 eV on average (3% of their mean size), and too high in 1. On the same structures the error was 0.17 eV (9%) in HSE06-D3(BJ), 0.16 eV (8%) in rev-vdW-DF2, 0.59 eV (31%) in RPBE. Both references rest on desorption peaks with an assumed prefactor, and are uncertain by about 15%.", "In 94 random steps of this kind, a second search with two to four times the tries found a path more than 0.1 eV lower, or one with no barrier, in 6, where barriers averaged 1.0 eV. Six slower ones hadn't ended, and neither search can find a mechanism that wasn't among its routes.", "On our structures, mostly of non-metals, VASP's single points repeated 133 of r²SCAN+rVV10's barriers to 0.008 eV on average (1% of their mean size), and 159 reaction energies to 0.012 eV (1%). A finer k-mesh moved such values by under 0.01 eV on average (under 1%), and by 0.17 eV at most.", "Energies are electronic ones, extrapolated to no smearing, with no zero-point, thermal or entropy terms and no spin–orbit coupling. They hold for this slab and coverage, and the slab's size wasn't varied for this case."], "doubts": ["Some of these results are doubtful; see the notes after them."], "reacting_bonds": {"site_and_mechanism": "the group's β H atom goes to a surface As atom that is bonded to its site", "bonds_to_form": ["H106–As99"], "bonds_to_break": ["C104–H106", "As97–C103"], "bonds_free_to_break_or_stay": ["As97–C104"]}, "outcome": "One saddle was found on the path.", "values": [{"quantity": "barrier, for a part of the step, with further reactions", "definition": "The energy of the saddle less that of the path's start. It isn't that of the equation as written, since other bonds have changed too (in the path's start, As97–As98 parted).", "eV": {"r²SCAN+rVV10": 1.71, "HSE06-D3(BJ)": 1.85, "rev-vdW-DF2": 1.58, "RPBE": 1.57}, "agreement": "The slab's 3 methods with dispersion span 0.27 eV, or 16% of r²SCAN+rVV10's value.", "zero_point_term_to_add_eV": {"r²SCAN+rVV10": -0.23}}, {"quantity": "reverse barrier, for a part of the step, with further reactions", "definition": "The energy of the saddle less that of the path's end. It isn't that of the equation as written, since other bonds have changed too (in the path's end, As98–As99 parted).", "eV": {"r²SCAN+rVV10": 0.56, "HSE06-D3(BJ)": 0.67, "rev-vdW-DF2": 0.52, "RPBE": 0.6}, "agreement": "The slab's 3 methods with dispersion span 0.15 eV, or 27% of r²SCAN+rVV10's value.", "zero_point_term_to_add_eV": {"r²SCAN+rVV10": -0.07}}, {"quantity": "reaction energy, with further reactions", "definition": "The energy of the products apart less that of the surface before the step. It's negative where the step releases energy. The surface after was relaxed from this path's end, and may not be in its lowest form. It isn't that of the equation as written, since other bonds have changed too (in the surface after the step, As98–As99 parted).", "eV": {"r²SCAN+rVV10": 1.09, "HSE06-D3(BJ)": 1.1, "rev-vdW-DF2": 1.02, "RPBE": 0.78}, "agreement": "The slab's 3 methods with dispersion agree on the sign, and span 0.08 eV, or 7% of r²SCAN+rVV10's value. RPBE, without dispersion, has the same sign as r²SCAN+rVV10.", "zero_point_term_to_add_eV": {"r²SCAN+rVV10": -0.19}}, {"quantity": "reaction energy before anything leaves, with further reactions", "definition": "The energy of the path's end less that of the surface before the step. It isn't that of the equation as written, since other bonds have changed too (in the path's end, As98–As99 parted).", "eV": {"r²SCAN+rVV10": 0.85, "HSE06-D3(BJ)": 0.78, "rev-vdW-DF2": 0.81, "RPBE": 0.9}, "agreement": "The slab's 3 methods with dispersion agree on the sign, and span 0.07 eV, or 8% of r²SCAN+rVV10's value. RPBE, without dispersion, has the same sign as r²SCAN+rVV10.", "zero_point_term_to_add_eV": {"r²SCAN+rVV10": -0.16}}, {"quantity": "desorption energy of what leaves, with further reactions", "definition": "The energy of the products apart less that of the path's end. It includes the surface's relaxation afterwards, and no barrier to it was searched for. It isn't that of the equation as written, since other bonds have changed too (in the surface after the step, As98–As99 parted; in the path's end, As98–As99 parted).", "eV": {"r²SCAN+rVV10": 0.24, "HSE06-D3(BJ)": 0.32, "rev-vdW-DF2": 0.22, "RPBE": -0.13}, "agreement": "The slab's 3 methods with dispersion agree on the sign, and span 0.10 eV, or 42% of r²SCAN+rVV10's value. RPBE, without dispersion, has the opposite sign to r²SCAN+rVV10.", "zero_point_term_to_add_eV": {"r²SCAN+rVV10": -0.03}}], "notes": ["Where two minima follow each other on the path, the saddle between them wasn't located. They can differ in conformation or in bonding.", "No rate is given, since the barrier or the vibrations that were calculated don't support one."], "states": {"about": "All of these are r²SCAN+rVV10's, unless a key names another method. An atom's number is its place in the cell, and a bonded neighbour is any atom within about 1.3 times the sum of the covalent radii, which at a saddle can be a mere contact. Energies count from the surface before the step, with any arriving gas far away. An imaginary wavenumber is from DFT's curvature along a direction that the optimiser's model gave, so its size is a lower limit. Stiff vibrations are the harmonic ones above 1300 cm⁻¹, of the atoms around the reacting bonds alone. Bader's charges are left out where their basins were doubtful, and on a slab with covalent bonds between like atoms, where their signs can mislead. Löwdin's are on another scale, and are too positive by the electrons that their orbitals miss, as their mean shows. Atoms' moments are Hirshfeld's. A slab's gap and edges are those of the whole thin slab at its k-points, surface states and underside included, so they aren't the material's own. Those points omit Γ, so they can overstate even the slab's gap, and serve only to compare states. Where a molecule has no bound empty level, its LUMO is a state of its box. The dipole is the whole cell's, and is positive where its positive end is on top.", "in_order": [{"state": "the surface before the step", "is": "a minimum", "energy_eV": 0.0, "lengths_Å": {"H106–As99": 4.87, "C104–H106": 1.09, "As97–C103": 2.01, "As97–C104": 2.88}, "bonded_neighbours_Å": {"As97": "C103 2.01, As99 2.45, As98 2.45, As4 3.03", "As99": "As97 2.45, As7 2.45, As98 2.49", "C103": "H108 1.09, H109 1.09, C104 1.52, As97 2.01", "C104": "H106 1.09, H107 1.09, H105 1.09, C103 1.52", "H106": "C104 1.09"}, "loewdin_charges_e": {"As97": 0.28, "As99": 0.07, "C103": -0.4, "C104": -0.45, "H106": 0.2, "mean of all atoms": 0.03}, "moments_muB": {"cell": 1.0, "As4": 0.48, "As97": 0.11}, "gap_eV": {"r²SCAN+rVV10": 0.78, "HSE06-D3(BJ)": 1.16}, "band_edges_from_the_vacuum_eV": {"r²SCAN+rVV10": {"highest_filled": -4.7, "lowest_empty": -3.92}, "HSE06-D3(BJ)": {"highest_filled": -4.9, "lowest_empty": -3.74}}, "dipole_e_Å": -1.19}, {"state": "the path's start", "is": "a minimum", "energy_eV": -0.31, "lengths_Å": {"H106–As99": 3.19, "C104–H106": 1.09, "As97–C103": 1.99, "As97–C104": 2.92}, "bonded_neighbours_Å": {"As97": "C103 1.99, As4 2.44, As99 2.52", "As99": "As98 2.46, As7 2.47, As97 2.52", "C103": "H108 1.09, H109 1.09, C104 1.52, As97 1.99", "C104": "H106 1.09, H105 1.09, H107 1.09, C103 1.52", "H106": "C104 1.09"}, "loewdin_charges_e": {"As97": 0.25, "As99": 0.05, "C103": -0.4, "C104": -0.45, "H106": 0.2, "mean of all atoms": 0.03}, "moments_muB": {"cell": 1.0, "As98": 0.7}, "gap_eV": {"r²SCAN+rVV10": 1.16, "HSE06-D3(BJ)": 1.56}, "dipole_e_Å": -1.4, "other_bonds_since_the_reactants": "As97–As98 parted"}, {"state": "intermediate 1", "is": "a minimum", "energy_eV": 0.45, "lengths_Å": {"H106–As99": 3.14, "C104–H106": 1.1, "As97–C103": 3.59, "As97–C104": 4.37}}, {"state": "the saddle", "is": "a saddle", "energy_eV": 1.41, "lengths_Å": {"H106–As99": 1.72, "C104–H106": 1.49, "As97–C103": 3.55, "As97–C104": 3.9}, "angles_deg": {"C104–H106–As99": 164}, "imaginary_wavenumber_per_cm": 1140, "stiff_vibrations_per_cm": [1340, 1447, 1572, 3087, 3132, 3170, 3224], "bonded_neighbours_Å": {"As97": "As4 2.46, As99 2.47, As98 2.48", "As99": "H106 1.72, As7 2.45, As97 2.47, As98 2.92", "C103": "H109 1.08, H108 1.08, C104 1.37", "C104": "H105 1.09, H107 1.09, C103 1.37", "H106": "As99 1.72"}, "loewdin_charges_e": {"As97": 0.07, "As99": 0.08, "C103": -0.27, "C104": -0.32, "H106": 0.09, "mean of all atoms": 0.03}, "moments_muB": {"cell": 1.0, "As98": 0.53, "C103": 0.26}, "gap_eV": {"r²SCAN+rVV10": 1.11, "HSE06-D3(BJ)": 1.48}, "dipole_e_Å": -1.39}, {"state": "the path's end", "is": "a minimum", "energy_eV": 0.85, "lengths_Å": {"H106–As99": 1.53, "C104–H106": 3.09, "As97–C103": 3.89, "As97–C104": 4.77}, "stiff_vibrations_per_cm": [1374, 1456, 1671, 2110, 3117, 3121, 3187, 3213], "bonded_neighbours_Å": {"As97": "As98 2.46, As4 2.47, As99 2.50", "As99": "H106 1.53, As7 2.45, As97 2.50", "C103": "H109 1.08, H108 1.09, C104 1.33", "C104": "H105 1.08, H107 1.09, C103 1.33", "H106": "As99 1.53"}, "loewdin_charges_e": {"As97": 0.09, "As99": 0.11, "C103": -0.29, "C104": -0.28, "H106": 0.03, "mean of all atoms": 0.03}, "moments_muB": {"cell": 1.0, "As98": 0.72}, "gap_eV": {"r²SCAN+rVV10": 1.08, "HSE06-D3(BJ)": 1.49}, "dipole_e_Å": -1.49, "other_bonds_since_the_reactants": "As98–As99 parted"}, {"state": "the surface after the step", "is": "a minimum", "lengths_Å": {"H106–As99": 1.53}, "stiff_vibrations_per_cm": [2095], "bonded_neighbours_Å": {"As97": "As98 2.46, As4 2.47, As99 2.49", "As99": "H106 1.53, As7 2.45, As97 2.49", "H106": "As99 1.53"}, "loewdin_charges_e": {"As97": 0.09, "As99": 0.1, "H106": 0.03, "mean of all atoms": 0.03}, "moments_muB": {"cell": 1.0, "As98": 0.72}, "gap_eV": {"r²SCAN+rVV10": 1.07, "HSE06-D3(BJ)": 1.48}, "band_edges_from_the_vacuum_eV": {"r²SCAN+rVV10": {"highest_filled": -5.27, "lowest_empty": -4.2}, "HSE06-D3(BJ)": {"highest_filled": -5.45, "lowest_empty": -3.97}}, "dipole_e_Å": -1.53, "other_bonds_since_the_reactants": "As98–As99 parted"}, {"state": "the leaving gas", "is": "a molecule of C₂H₄", "stiff_vibrations_per_cm": [1384, 1472, 1684, 3120, 3137, 3196, 3225], "bonded_neighbours_Å": {"C103": "H108 1.08, H109 1.08, C104 1.32", "C104": "H105 1.08, H107 1.08, C103 1.32"}, "loewdin_charges_e": {"C103": -0.29, "C104": -0.29, "mean of all atoms": 0.04}, "homo_lumo_gap_eV": {"r²SCAN+rVV10": 6.24, "HSE06-D3(BJ)": 7.1}}]}, "structures": {"about": "Positions in Å of the reacting groups and the atoms that hold them, with the vacuum along +z. The slab is periodic in its plane, so two bonded atoms may be printed a cell apart. The minima and saddles are r²SCAN+rVV10's.", "the path's start": "As4 8.07 2.03 16.19; As7 8.10 5.89 16.27; As97 8.51 2.58 18.52; As98 11.04 4.73 18.49; As99 8.61 5.09 18.55; C103 6.71 2.21 19.30; C104 6.59 2.77 20.71; H105 7.40 2.43 21.36; H106 6.61 3.86 20.70; H107 5.65 2.46 21.16; H108 5.93 2.61 18.65; H109 6.65 1.12 19.30", "the saddle": "As4 8.11 2.08 16.23; As7 8.07 5.94 16.22; As97 8.60 2.82 18.53; As98 10.90 3.73 18.52; As99 8.44 5.28 18.55; C103 5.62 3.54 20.32; C104 5.67 4.88 20.08; H105 6.03 5.55 20.86; H106 6.84 5.15 19.19; H107 4.98 5.32 19.37; H108 5.10 2.88 19.63; H109 6.15 3.08 21.14", "the path's end": "As4 8.12 2.08 16.26; As7 8.05 5.95 16.19; As97 8.64 2.87 18.54; As98 11.04 3.42 18.50; As99 8.09 5.30 18.55; C103 5.23 3.00 20.41; C104 4.55 4.11 20.66; H105 4.38 4.46 21.67; H106 6.59 5.04 18.54; H107 4.14 4.70 19.85; H108 5.38 2.65 19.40; H109 5.64 2.39 21.21"}, "notes_on_the_results": {"doubts": ["As relaxed, the path's start differs from the surface as it was built and described: it has lost 1 As–As bond.", "As97–C103 parted between the path's start and intermediate 1, where no saddle was located, so the saddles given are those of other parts of the step.", "Intermediate 1 lies 0.76 eV above the path's start. No path up to it was converged, so a higher saddle may lie there.", "By the path's start, As97–As98 parted too. The equation doesn't show that, and the energies include it.", "By the path's end, As98–As99 parted too. The equation doesn't show that, and the energies include it.", "The barrier counts from the path's start, in which a bond has already changed, and which lies 0.31 eV below the surface from which the reaction energy counts."]}, "run_times": ["relaxations with the learned potential PET-MAD and D3(BJ) (109 atoms): 73 s on 8 vCPUs (AMD EPYC).", "search for the step's paths with the learned potential PET-MAD and D3(BJ) (109 atoms): 4,112 s on 16 vCPUs (AMD EPYC).", "r²SCAN+rVV10 relaxation in our DFT code, with the learned potential PET-MAD choosing the steps, 2 runs (103 to 109 atoms): 279 to 2,670 s each on 32 vCPUs (AMD EPYC, Intel Xeon).", "r²SCAN+rVV10 single point in our DFT code, with a search for lower electronic states, 6 runs (103 to 109 atoms): 271 to 760 s each on 32 vCPUs (AMD EPYC, Intel Xeon).", "r²SCAN+rVV10 search for saddles and their ends in our DFT code, with the learned potential PET-MAD choosing the steps (109 atoms): 32,880 s on 32 vCPUs (Intel Xeon).", "r²SCAN+rVV10 relaxation of a molecule in our DFT code, with the learned potential PET-MAD choosing the steps (6 atoms): 41 s on 8 vCPUs (Intel Xeon).", "r²SCAN+rVV10 single point of a molecule in our DFT code, with a search for lower electronic states (6 atoms): 38 s on 8 vCPUs (Intel Xeon).", "rev-vdW-DF2 single point of a molecule in our DFT code, with a search for lower electronic states (6 atoms): 21 s on 8 vCPUs (Intel Xeon).", "RPBE single point of a molecule in our DFT code, with a search for lower electronic states (6 atoms): 16 s on 8 vCPUs (Intel Xeon).", "HSE06-D3(BJ) single point of a molecule in our DFT code, with a search for lower electronic states (6 atoms): 27 s on 8 vCPUs (Intel Xeon).", "rev-vdW-DF2 single point in our DFT code, with a search for lower electronic states (109 atoms): 134 s on 32 vCPUs (AMD EPYC).", "RPBE single point in our DFT code, with a search for lower electronic states (109 atoms): 235 s on 32 vCPUs (AMD EPYC).", "HSE06-D3(BJ) single point in our DFT code, with a search for lower electronic states (109 atoms): 40 s on one H100.", "rev-vdW-DF2 single points on 4 structures in our DFT code, with a search for lower electronic states (109 atoms): 1,056 s on 32 vCPUs (Intel Xeon).", "RPBE single points on 4 structures in our DFT code, with a search for lower electronic states (109 atoms): 1,182 s on 32 vCPUs (AMD EPYC).", "HSE06-D3(BJ) single points on 4 structures in our DFT code, with a search for lower electronic states (109 atoms): 147 s on one H100.", "r²SCAN+rVV10 force constants by finite differences in our DFT code, 5 runs (103 to 109 atoms): 2,426 to 6,775 s each on 32 vCPUs (AMD EPYC 9755, Intel Xeon).", "r²SCAN+rVV10 force constants by finite differences in our DFT code (6 atoms): 174 s on 8 vCPUs (Intel Xeon)."]}